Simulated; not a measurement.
{"material": "amorphous Si₈₂Y₁₈ oxynitride with 39% N", "nominal_atomic_percent": {"N": 23.99, "O": 37.52, "Si": 31.56, "Y": 6.93}, "how_its_cells_were_made": "The learned potential PET-MAD-S 1.6 cooled 6 melts of about 101 atoms (starting temperature 3600 to 4300 K) at 79 to 95 K/ps, with its pressure corrected to DFT's, to 45% of their starting temperature, and then to 300 K in a few ps. VASP, in r²SCAN+rVV10 without spin, then relaxed each glass's atoms and volume at 0 K. Springs kept the hot anions from pairing. So fast a quench leaves more disorder than a real glass has, and the composition may really crystallise or unmix.", "cell": "Number 5 of 6. One cell's values scatter about the glass's.", "atoms_in_the_cell": {"N": 23, "O": 36, "Si": 30, "Y": 7}, "structure": {"method": "A learned potential's quench, last relaxed in r²SCAN+rVV10 by our DFT code.", "cubic_cell_side_angstrom": 10.638, "positions_angstrom": {"N": [[0.66, 3.67, 3.43], [9.45, 0.82, 7.02], [1.49, 3.31, 0.69], [6.85, 4.05, 9.32], [2.52, 9.94, 2.76], [6.71, 5.69, 7.4], [6.45, 1.36, 0.11], [4.33, 2.87, 0.74], [6.0, 9.17, 10.08], [5.31, 8.38, 7.36], [2.14, 5.82, 4.79], [8.26, 3.42, 1.15], [10.21, 5.42, 8.67], [6.18, 2.57, 2.77], [8.98, 2.32, 9.47], [6.83, 10.31, 5.93], [6.94, 7.4, 5.32], [3.56, 5.14, 0.24], [1.23, 10.3, 5.24], [8.03, 7.0, 9.45], [3.8, 1.04, 4.74], [3.37, 4.27, 2.83], [8.36, 3.49, 6.93]], "O": [[5.53, 6.51, 9.85], [4.77, 0.47, 2.25], [7.84, 9.41, 8.33], [2.16, 1.88, 6.66], [3.83, 7.85, 0.7], [5.76, 0.4, 8.26], [10.59, 4.75, 5.91], [2.79, 3.0, 8.98], [3.2, 10.22, 7.06], [6.98, 9.38, 3.31], [0.01, 0.5, 2.83], [10.33, 6.98, 1.12], [6.2, 7.74, 1.55], [1.67, 6.97, 10.19], [8.53, 7.51, 2.8], [4.42, 6.1, 6.22], [0.82, 9.35, 0.53], [1.23, 0.77, 8.98], [4.1, 8.77, 5.04], [0.36, 3.08, 7.95], [8.29, 9.08, 0.66], [3.93, 0.25, 10.3], [9.54, 7.35, 6.91], [0.28, 8.53, 3.33], [2.16, 6.55, 2.16], [10.24, 6.08, 3.82], [6.01, 4.98, 1.75], [10.29, 8.18, 9.19], [8.98, 9.51, 5.17], [7.97, 4.36, 3.71], [2.54, 7.71, 6.9], [8.19, 1.46, 4.59], [4.46, 6.62, 3.38], [2.45, 1.79, 2.44], [2.04, 5.17, 7.37], [5.68, 3.15, 6.69]], "Si": [[6.82, 3.89, 7.54], [0.99, 10.0, 3.55], [0.49, 4.71, 7.48], [1.73, 2.04, 8.18], [7.38, 8.95, 4.91], [6.39, 9.75, 7.51], [0.68, 5.0, 4.44], [3.78, 8.79, 6.6], [2.77, 6.56, 0.64], [7.55, 2.71, 10.31], [3.38, 0.69, 3.18], [5.33, 7.8, 0.13], [1.96, 3.35, 2.39], [6.8, 5.78, 9.14], [2.81, 6.18, 6.33], [10.14, 7.3, 2.73], [7.12, 3.93, 2.38], [9.48, 6.91, 8.47], [2.59, 0.53, 5.82], [8.47, 0.39, 5.75], [5.45, 1.78, 1.47], [7.65, 8.69, 9.79], [3.1, 5.85, 3.38], [3.0, 3.54, 10.49], [7.56, 8.5, 2.02], [9.22, 2.32, 7.8], [0.45, 7.95, 10.62], [5.46, 0.2, 9.86], [4.51, 4.39, 1.53], [5.83, 6.92, 6.52]], "Y": [[9.47, 2.25, 3.06], [1.94, 0.46, 0.49], [0.02, 9.46, 6.96], [8.42, 5.56, 5.53], [4.46, 8.69, 3.02], [5.87, 1.91, 4.97], [10.11, 4.03, 10.49]]}}, "density": {"method": "The volume that VASP's r²SCAN+rVV10 gave after the learned potential's quench.", "known_error": "It was 4% from the measured density (root mean square) in 45 oxide glasses and dense films.", "g_per_cm3": 3.26}, "thermal_conductivity": {"method": "Calculated by the harmonic theory of Allen and Feldman, in r²SCAN+rVV10 without spin, by our plane-wave PAW DFT code. That relaxed the cell's atoms again at its volume, to 0.003 eV/Å, and found its force constants by perturbation theory, at 500 eV and Γ. They were interpolated to 4×4×4 wavevectors, with the long-ranged forces of the Born charges. A mode's diffusivity sums its couplings to the others by the heat flux, and we gave that sum's delta function a Gaussian's standard deviation of 1.6 meV, which is four spacings of the lower half of the modes. The modes have Bose–Einstein statistics, and the structure is frozen at every temperature. Anharmonicity, the long free paths of sound waves, any electrons' heat and a film's interfaces are left out.", "known_error": "It usually reads low, and it failed its check on films. For about 55 bulk oxide glasses at room temperature, it gave a median 0.8 of the measured value, and 0.65 to 1.1 for eight in ten. About a quarter of those were measured as diffusivities, which we multiplied by our own heat capacities. For 19 oxide and nitride films the median was 0.8 too, but that range was 0.5 to 1.6, and it predicted the changes between one laboratory's films no better than assuming none. In–Zn and In–Ga–Zn oxides read 0.45 to 0.75, and no oxide of Hf or Zr could be checked. Other temperatures are nearly unchecked, and the cold values can be much lower still, as Si₃N₄'s was at 100 K.", "at_300_k_w_per_m_k": 0.87, "along_x_y_and_z_at_300_k_w_per_m_k": [0.815, 0.867, 0.928], "by_temperature_w_per_m_k": {"100 K": 0.385, "150 K": 0.564, "200 K": 0.696, "250 K": 0.794, "300 K": 0.87, "400 K": 0.975, "500 K": 1.04, "600 K": 1.08}}, "dielectric_response": {"method": "Perturbation theory in r²SCAN+rVV10 by our DFT code, on a shifted 2×2×2 mesh, with the ions' part from the harmonic modes at Γ. One soft mode can dominate that part in a cell.", "known_error": "These weren't themselves checked against measurements. In 356 oxide cells both constants were a median 2% above those of a method in VASP, whose static constant erred by about 25% against measured oxides. That one was 1.6 to 1.8 times too high for five of nine films with much La or Zr, and only 0.4 to 0.6 of the four highest measured constants, those of Nb₂O₅, SrTa₂O₆, LaLuO₃ and a bismuth borate.", "electronic_dielectric_constant": 3.28, "static_dielectric_constant": 8.44, "mean_born_charges_e": {"N": -2.29, "O": -1.91, "Si": 3.19, "Y": 3.67}}, "run_times": ["r²SCAN+rVV10 relaxation, perturbation theory with a field and Allen–Feldman sums in our DFT code (96 atoms): 333 s on 16 vCPUs (AMD EPYC)."]}